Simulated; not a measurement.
{"formula": "WMn4Ru", "space_group": "F-43m", "property": "optical response and colour of a metal", "method": {"name": "r²SCAN", "program": "dft", "known_error": "In our tests on 21 metals, its reflectance near 633 nm missed the measured one by 4 percentage points in the median, but by 19 to 28 in copper, TiN and AuAl₂, and in an earlier test by 38 in VN."}, "notes": ["The spectrum is that of independent particles, without local fields or spin–orbit coupling. The free electrons' damping isn't calculated, but taken as 0.1 eV. The transitions between bands are smeared by 0.1 eV, and their lifetimes, which would smooth peaks and dips, are left out.", "A reflectance is a flat surface's at normal incidence, and the colour is that of its mirror reflection in daylight. They and ε are means over polarisations. The film is free-standing and has that mean ε, and the sunlight is AM1.5G. The sphere is far smaller than the wavelength, and a value for a range is a mean over photon energy.", "These are the figures of the magnetic order that is given, and can change much with that order. The plasma energy and colour can be far off if the moments are false. Its magnetic order, with its orbitals, has less symmetry than the structure, and so adds to any difference between polarisations. Domains, or warmth, would average that part out.", "The lowest plasmon is taken as the first energy at which ε₁ rises through zero with an ε₂ under 2, or under 5 if that zero is sharp. The strongest peak of energy loss can lie far higher. Over 8 eV ε₁ often grazes zero, so the plasmon can be many eV wide, and another zero could have counted. Its energy hasn't been tested against measurement.", "The remaining notes are on the crystal's structure and ground state.", "r²SCAN can give a metal moments that are too large, or that the real one lacks, and can choose the wrong order."], "caution": "The crystal's structure or ground state is in some doubt; see the notes after the results.", "structure": {"cell": {"a": 6.711}, "sites": [["W", "4a", 0, 0, 0], ["Mn", "16e", 0.6246, 0.6246, 0.6246], ["Ru", "4c", 0.25, 0.25, 0.25]], "relaxed_in": "r²SCAN", "starting_structure": "a calculated one from the Alexandria database"}, "values": {"unscreened_plasma_energy_of_free_electrons_eV": 2.57, "lowest_plasmon_eV": 10.7, "interband_onset_eV": null, "reflectance_percent": {"450 nm": 59, "550 nm": 62, "633 nm": 63, "650 nm": 63}, "permittivity_at_633_nm": {"ε1": 1.9, "ε2": 38}, "interband_ε2": {"0.5 eV": 72, "0.75 eV": 58, "1 eV": 54, "1.25 eV": 57, "1.5 eV": 54, "2 eV": 38, "3 eV": 26, "5 eV": 12}, "colour_CIELAB": {"L*": 83, "a*": 0, "b*": 3, "C*": 3}, "sunlight_absorbed_by_an_opaque_piece_percent": 36, "daylight_through_a_10_nm_film_percent": 12, "width_of_hyperbolic_range_eV": null, "absorption_of_a_small_sphere_in_water_um2_per_um3": {"400 to 700 nm": 8.8, "700 to 1350 nm": 2.5}, "mean_interband_ε2_from_800_to_2500_nm": 57}, "ground_state": {"method": "r²SCAN", "program": "dft", "energy_above_hull_meV_per_atom": 237, "magnetic_order": "antiferromagnetic"}, "notes_on_the_results": {"notes": ["The free electrons' plasma energy is 2.57 eV (2.6 at 45° from b, 2.6 at 45° from c and 2.4 along a). The mean ε₁ first rises through zero at 0.16 eV, but with an ε₂ of 232 that is too damped to count as a plasmon. The lowest zero that is sharp, or has little loss, is the plasmon at 10.70 eV.", "The mean ε₂ of the transitions between bands is already over 1 at 0.3 eV, the lowest energy that is looked at, so no onset is given. A clear window, in which it stays under 1 just above the plasmon, is looked for only where the plasmon lies under 5 eV.", "At 633 nm, by axis, ε is −1.0 + 41i at 45° from b, −1.0 + 41i at 45° from c and 7.7 + 34i along a. Depending on the polarisation, the reflectance runs from 59 to 65%, a contrast of 6 points.", "The absorption of a small sphere of it in water has no strong, clear peak between 0.5 and 5 eV, but rises to 37 μm² per μm³ by 5 eV. The sphere's plasmon needs ε₁ near −3.5 and a small ε₂.", "From 1.89 eV to 2.97 eV, ε₁ is negative for one polarisation and positive for another, and that is the widest of several such stretches. But to count as hyperbolic it has to be larger in size than ε₂ in both, and no such range is 0.05 eV wide. Within that stretch it comes nearest at 2.48 eV, where ε is −5.0 + 27i at 45° from b and 5.5 + 30i along a.", "The order of its spins splits polarisations that the structure makes alike, so its contrast between polarisations and any hyperbolic range may owe something to that order, and aren't given as values.", "The remaining notes are on the crystal's structure and ground state.", "In its magnetic order, a distortion strains the crystal by up to 1.5%, which is averaged out in the structure that is given."]}, "run_times": {"this_property": ["r²SCAN single point with independent-particle optics (6 atoms, 1,152 k-points, 576-point k-mesh for the optics, 101 bands, k·p interpolation between the k-points, spin-polarised): 2.7 min on 4 vCPUs (AMD EPYC)."]}}